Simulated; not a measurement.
{"formula": "RaZnH4", "space_group": "Pnma", "property": "relaxed structure and formation energy", "method": {"name": "r²SCAN", "program": "dft", "known_error": "On compounds other than oxides and halides in our tests, it missed measured formation enthalpies by 0.06 eV per atom and volumes by 1.6% on average."}, "notes": ["A learned potential took the relaxation's first steps, and DFT finished it. No distortion of lower symmetry was looked for, except any that an order of spins or orbitals brings, so the crystal may be unstable against one.", "The values with spin–orbit coupling rest on a further run, with no atom moved. All the others leave it out.", "The hull is built from a list of measured and predicted phases of these elements, in the same method. Most of those were relaxed by a learned potential and then loosely by DFT, which in a few left the potential's cell as it was.", "The formation energy leaves out zero-point energy, which matters with so much hydrogen.", "A label such as H1 counts that element's sites, in the structure's order.", "The formation energy is relative to bcc Ra, hcp Zn and H₂ molecules.", "Our list of phases has no other structure of this formula, so none was compared.", "Nearly all the compounds of Ra from which the hull is built are copies of like elements' compounds, so a missing competing phase is likelier than usual.", "Radium has no stable isotope, so this crystal is radioactive.", "The gap in r²SCAN is typically 20 to 30% too narrow, by our tests."], "structure": {"cell": {"a": 9.272, "b": 5.327, "c": 7.339}, "sites": [["Ra", "4c", 0.1872, 0.25, 0.1553], ["Zn", "4c", 0.0528, 0.25, 0.695], ["H", "4c", 0.1767, 0.25, 0.5375], ["H", "4c", 0.3828, 0.25, 0.8588], ["H", "8d", 0.0831, 0.0042, 0.8269]], "relaxed_in": "r²SCAN", "before_relaxation": {"source": "a guess, made by putting other elements into another crystal's structure, with its cell estimated from like compounds, by learned potentials and a fit to DFT's volumes", "space_group": "Pnma", "cell": {"a": 9.316, "b": 5.36, "c": 7.41}, "sites": [["Ra", "4c", 0.1848, 0.25, 0.1558], ["Zn", "4c", 0.0546, 0.25, 0.6943], ["H", "4c", 0.1814, 0.25, 0.542], ["H", "4c", 0.3848, 0.25, 0.8556], ["H", "8d", 0.0864, 0.0054, 0.8292]]}}, "values": {"formation_energy_eV_per_atom": -0.413, "energy_above_hull_meV_per_atom": 0, "cohesive_energy_eV_per_atom": 2.46, "band_gap_eV": 3.61, "gap_is_direct": false, "least_direct_gap_eV": 3.64, "density_g_per_cm3": 5.41, "volume_Å3_per_atom": 15.1, "magnetic_order": "none", "formation_energy_with_spin_orbit_eV_per_atom": -0.413, "band_gap_with_spin_orbit_eV": 3.6, "least_direct_gap_with_spin_orbit_eV": 3.64, "dimensions_of_bonding": 3, "is_polar": false, "nearest_neighbours_Å": {"Zn–H": 1.63, "Ra–H": 2.81}, "neighbours": {"Ra": "12 H at 2.81 to 3.12 Å", "Zn": "4 H (2 at 1.63 and 2 at 1.65 Å) [ZnH₄ tetrahedron, angles 105 to 121°]", "H1": "1 Zn at 1.63 Å and 3 Ra (1 at 2.81 and 2 at 3.07 Å)", "H2": "1 Zn at 1.63 Å and 3 Ra (1 at 2.83 and 2 at 3.12 Å)", "H3": "1 Zn at 1.65 Å and 3 Ra (1 at 2.82, 1 at 2.85 and 1 at 2.91 Å)"}, "shortest_distances_of_other_pairs_Å": {"Ra–Zn": 3.6}, "lowest_mixture_of_other_formulas": [{"formula": "Ra2ZnH6", "space_group": "P-3m1", "share_of_atoms": 0.72, "formation_energy_eV_per_atom": -0.387, "structure_is_by_analogy": true}, {"formula": "H2", "share_of_atoms": 0.187}, {"formula": "RaZn13", "space_group": "Fm-3c", "share_of_atoms": 0.093, "formation_energy_eV_per_atom": -0.175, "structure_is_by_analogy": true}], "energy_above_that_mixture_meV_per_atom": -118}, "notes_on_the_results": {"notes": ["Through its 12 H, Ra shares faces with 4 Ra, edges with 6 Ra and 5 Zn, and corners with 2 Zn. Through its 4 H, Zn shares edges with 5 Ra, and corners with 2 Ra.", "The relaxed crystal is itself among the listed phases, one built by analogy with a form of BaZnH₄.", "No moments survive from a start with parallel spins.", "The band gap is indirect, from a point near k = (0.33, 0.15, 0) to Γ. At their nearest, the two edges' k-points lie 0.29 Å⁻¹ apart. The least direct gap lies at Γ. Here k is in the reciprocal axes of the conventional cell."]}, "run_times": {"relaxation_and_ground_state": ["The learned potential PET-MAD, first guess at the structure, which DFT may not use (24 atoms): 8 s on 4 vCPUs (Intel Xeon).", "r²SCAN single point, 2 runs (24 atoms): 12 s (24 k-points) and 28 s (45 k-points, spin-polarised) on 4 vCPUs.", "r²SCAN single point (24 atoms, 120 k-points): 7 s on 16 vCPUs (Intel Xeon).", "r²SCAN relaxation (24 atoms, 45 k-points, 6 steps): 32 s on 16 vCPUs (Intel Xeon).", "r²SCAN single point with band energies, 2 runs (24 atoms, 45 k-points): 9 s (bands at 22 k-points) and 18 s (bands at 55 k-points) on 16 vCPUs (Intel Xeon).", "r²SCAN single point with band energies (24 atoms, 45 k-points, bands at 10 k-points): 15 s on 4 vCPUs (Intel Xeon).", "r²SCAN+SOC single point with band energies (24 atoms, 24 k-points, bands at 13 k-points): 75 s on 16 vCPUs (Intel Xeon).", "Together these used 42 vCPU-minutes."]}}